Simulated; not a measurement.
{"formula": "La2CrRh3As4", "space_group": "P-4m2", "property": "relaxed structure and formation energy", "method": {"name": "r²SCAN", "program": "dft", "known_error": "On magnetic metals in our tests, it missed measured formation enthalpies by 0.08 eV per atom and volumes by 2% on average. Its competing phases and elements may have used any of our builds. Put on one zero, their energies agreed within 0.13 meV per atom in nine of ten, but about one magnetic run in fifty ended in another state."}, "notes": ["A learned potential took the relaxation's first steps, and DFT finished it. No distortion of lower symmetry was looked for, except any that an order of spins or orbitals brings, so the crystal may be unstable against one.", "The hull is built from a list of measured and predicted phases of these elements, in the same method. Most of those were relaxed by a learned potential and then loosely by DFT, which in a few left the potential's cell as it was.", "In our tests the cohesive energies of 22 transition metals missed by 0.4 eV per atom on average, and a compound carries its elements' errors in proportion.", "The states at the Fermi level are averaged over about 0.1 eV.", "A label such as Rh1 counts that element's sites, in the structure's order.", "Our list of phases has no other structure of this formula, so none was compared.", "r²SCAN puts the magnetic metals Cr, Fe and Co too low in energy beside many of their compounds, so one that has been made can seem unstable, most of all where that element is among its competing phases. In our tests, the formation energies of CoSb, Co₂P, Zr₂Co, HfCo₂, FeGe, FeSi and Cr₃Si lay about 0.1 to 0.2 eV per atom above measured ones, but those of Pt's alloys with Cr or Fe (CrPt₃, FePt, FePt₃ and Fe₃Pt) lay about as far below.", "r²SCAN can give a metal moments that are too large, or that the real one lacks, and can choose the wrong order."], "caution": "Some of these results are doubtful; see the notes after them.", "structure": {"cell": {"a": 4.328, "c": 10.1}, "sites": [["La", "2g", 0, 0.5, 0.2599], ["Cr", "1a", 0, 0, 0], ["Rh", "1b", 0.5, 0.5, 0], ["Rh", "2g", 0, 0.5, 0.6138], ["As", "1c", 0.5, 0.5, 0.5], ["As", "1d", 0, 0, 0.5], ["As", "2g", 0, 0.5, 0.8612]], "relaxed_in": "r²SCAN", "before_relaxation": {"source": "a calculated one from the Alexandria database", "space_group": "P-4m2", "cell": {"a": 4.315, "c": 10.214}, "sites": [["La", "2g", 0, 0.5, 0.2578], ["Cr", "1a", 0, 0, 0], ["Rh", "1b", 0.5, 0.5, 0], ["Rh", "2g", 0, 0.5, 0.6197], ["As", "1c", 0.5, 0.5, 0.5], ["As", "1d", 0, 0, 0.5], ["As", "2g", 0, 0.5, 0.8648]]}}, "values": {"formation_energy_eV_per_atom": -1.007, "energy_above_hull_meV_per_atom": 24, "cohesive_energy_eV_per_atom": 4.92, "band_gap_eV": 0.0, "states_at_fermi_level_per_eV_per_atom": 0.44, "unenhanced_sommerfeld_coefficient_mJ_per_K2_per_mol_of_atoms": 1.04, "density_g_per_cm3": 8.23, "volume_Å3_per_atom": 18.92, "magnetic_order": "ferromagnetic", "kind_of_order_is_decided_in_this_method": false, "net_moment_μB_per_formula_unit": 3.01, "dimensions_of_bonding": 3, "is_polar": false, "nearest_neighbours_Å": {"Rh–As": 2.45, "Cr–As": 2.58, "La–As": 3.25}, "neighbours": {"La": "8 As (4 at 3.25 and 4 at 3.30 Å), 7 Rh (4 at 3.32, 2 at 3.40 and 1 at 3.57 Å) and 2 Cr at 3.40 Å [1 more As at 4.03 Å]", "Cr": "4 As at 2.58 Å, 4 Rh at 3.06 Å and 4 La at 3.40 Å [CrAs₄ tetrahedron, angles 107 to 114°]", "Rh1": "4 As at 2.58 Å, 4 Cr at 3.06 Å and 4 La at 3.40 Å [RhAs₄ tetrahedron, angles 107 to 114°]", "Rh2": "5 As (4 at 2.45 and 1 at 2.50 Å) and 5 La (4 at 3.32 and 1 at 3.57 Å) [distorted RhAs₅ square pyramid]", "As1 and As2": "4 Rh at 2.45 Å and 4 La at 3.25 Å", "As3": "3 Rh (1 at 2.50 and 2 at 2.58 Å), 2 Cr at 2.58 Å and 4 La at 3.30 Å"}, "shortest_distances_of_other_pairs_Å": {"Rh–Rh": 3.83}, "lowest_mixture_of_other_formulas": [{"formula": "LaRh2As2", "space_group": "P4/nmm", "share_of_atoms": 0.5, "formation_energy_eV_per_atom": -1.066, "structure_is_from": "the Materials Project"}, {"formula": "CrRhAs", "space_group": "P-62m", "share_of_atoms": 0.3, "formation_energy_eV_per_atom": -0.435, "structure_is_from": "the Materials Project"}, {"formula": "LaAs", "space_group": "Fm-3m", "share_of_atoms": 0.2, "formation_energy_eV_per_atom": -1.838, "structure_is_from": "the Materials Project"}], "energy_above_that_mixture_meV_per_atom": 24}, "notes_on_the_results": {"notes": ["Through its 8 As, La shares faces with 4 La and 5 Rh, edges with 4 La, 2 Cr and 2 Rh, and corners with 4 La, 4 Cr and 8 Rh. Through its 4 As, Cr shares edges with 4 La and 4 Rh, and corners with 8 La, 4 Cr (Cr–As–Cr 114°) and 4 Rh. Through its 4 As, Rh1 shares edges with 4 La and 4 Cr, and corners with 8 La and 8 Rh (Rh–As–Rh 114 to 123°). Through its 5 As, Rh2 shares faces with 5 La, edges with 4 Rh, and corners with 4 La, 2 Cr and 6 Rh (Rh–As–Rh 123 to 124°).", "The formation energy is relative to double hcp La, antiferromagnetic bcc Cr, fcc Rh and black As (not its usual form).", "The magnetic order is undecided, since the lowest states are too close to rank with confidence."]}, "run_times": {"relaxation_and_ground_state": ["The learned potential PET-OMat, first guess at the structure, which DFT may not use (10 atoms): 11 s on 4 vCPUs (AMD EPYC).", "r²SCAN single point, 2 runs (10 atoms, spin-polarised): 36 s (64 k-points) and 94 s (256 k-points, light settings) on 4 vCPUs (AMD EPYC).", "r²SCAN relaxation, 4 runs (spin-polarised, 5 steps): from 21 s (10 atoms, 196 k-points) to 2.7 min (40 atoms, 60 k-points) on 16 vCPUs (AMD EPYC), summing to 5.1 min.", "r²SCAN single point (10 atoms, 256 k-points, spin-polarised, light settings): 31 s on 4 vCPUs (AMD EPYC).", "r²SCAN single point, 12 runs (spin-polarised): from 19 s (10 atoms, 486 k-points) to 2.6 min (40 atoms, 128 k-points) on 16 vCPUs (AMD EPYC), summing to 9.5 min.", "r²SCAN single point with band energies (10 atoms, 512 k-points, bands at 126 k-points, spin-polarised): 38 s on 16 vCPUs (AMD EPYC).", "Together these used 4.3 vCPU-hours."]}}